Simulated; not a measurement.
{"formula": "Mg4Ta2O9", "space_group": "P-3c1", "property": "the gap, split-off energies, and Rashba and valley splittings of an insulator", "method": {"name": "a study of the band edges with spin–orbit coupling, starting from the crystal as relaxed in r²SCAN", "program": "dft", "settings": {"functional": "r2SCAN"}, "run_in": "r²SCAN with spin–orbit coupling", "as_run": ["The DFT code calculated the crystal again in r²SCAN with spin–orbit coupling, self-consistently and with no atom moved."], "in_general": "The DFT code finds the band edges self-consistently with spin–orbit coupling, on the ground state's structure. A Rashba or other linear coefficient is half the slope at which the spins' branches part, from where time reversal joins them. In r²SCAN, split-off energies lie typically 5% under the measurements in Carrier and Wei (arXiv:cond-mat/0403409). One giant Rashba splitting matches Sakano's photoemission (arXiv:1205.3005). The gaps are too narrow. The DFT code gives the levels and spins. Our own scripts take their differences and slopes, and take the crystal field out of a split-off energy by Hopfield's model."}, "notes": ["The DFT code calculated the crystal again in r²SCAN with spin–orbit coupling, self-consistently and with no atom moved.", "The crystal has an inversion, which with time reversal keeps every level twofold, so no band's spins are split."], "structure": {"cell": {"a": 5.155, "c": 14.029}, "sites": [["Mg", "4d", "1/3", "2/3", 0.0162], ["Mg", "4d", "1/3", "2/3", 0.3094], ["Ta", "4c", 0, 0, 0.1427], ["O", "6f", 0.2885, 0, 0.25], ["O", "12g", 0.0287, 0.3467, 0.9153]], "relaxed_in": "r²SCAN", "starting_structure": "a measured one from the Crystallography Open Database"}, "values": {"band_gap_with_spin–orbit_coupling_in_r²SCAN_in_eV": 4.79, "split-off_energy_of_the_valence_edge_in_r²SCAN_in_eV": null, "spin_splitting_at_the_valence_edge_in_r²SCAN_in_meV": 0, "linear_coefficient_of_the_valence_edge's_spin_splitting_in_r²SCAN_in_eV_Å": 0, "share_of_Rashba's_pattern_in_the_valence_edge's_spins_in_r²SCAN_in_%": 0, "share_of_the_valence_edge's_spins_on_one_axis_in_r²SCAN_in_%": null, "overall_share_of_the_valence_edge's_spins_on_one_axis_in_r²SCAN_in_%": null, "split-off_energy_of_the_conduction_edge_in_r²SCAN_in_eV": null, "spin_splitting_at_the_conduction_edge_in_r²SCAN_in_meV": 0, "linear_coefficient_of_the_conduction_edge's_spin_splitting_in_r²SCAN_in_eV_Å": 0, "share_of_Rashba's_pattern_in_the_conduction_edge's_spins_in_r²SCAN_in_%": 0, "share_of_the_conduction_edge's_spins_on_one_axis_in_r²SCAN_in_%": null, "overall_share_of_the_conduction_edge's_spins_on_one_axis_in_r²SCAN_in_%": null, "valley_splitting_of_the_valence_edge_in_r²SCAN_in_meV": 0}, "notes_on_the_results": {"notes": ["Band gap with the coupling: 4.79 eV, direct, at Γ, against 4.85 eV without it.", "Without the coupling, neither edge is a threefold level that lies clear of the other bands, so no split-off energy is given."]}, "run_times": {"this_calculation": ["r²SCAN+SOC single point with band energies (30 atoms, 36 k-points, with a search for the band edges over many further k-points): 5.5 min on 16 vCPUs (Intel Xeon)."]}}